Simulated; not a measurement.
{"material": "amorphous Hf₀.₆Al₀.₄O₁.₃₁N₀.₃₃ on 4H-SiC", "family": "amorphous insulators on GaN and silicon carbide", "design": {"channel": "4H-SiC", "host": "Hf", "guest": "Al", "share": 0.4, "nitrogen": 0.2}, "what": "one cell of amorphous Hf₀.₆Al₀.₄O₁.₃₁N₀.₃₃", "formula": "Al17Hf25N13O56", "method": "Quenched from the melt with the learned potential PET-MAD, which also gave the vibrations, and relaxed with its cell in r²SCAN (our DFT code). The gap with vibrations is from one snapshot, so its difference from the gap at rest is noisy. A gap is at Γ. It passes over one filled level for every 20 anions, and up to as many empty ones that are spread over fewer than ten atoms. The optical permittivity is from r²SCAN in VASP.", "check_against_measurements": {"summary": "Barriers for holes were compared with 18 photoemission values from three groups, mostly of simple oxides on GaN. A change of insulator within one group's values was 0.63 eV off, against 1.03 eV for predicting no change, but among the metal oxides alone it was hardly better than predicting no change. Barriers for electrons failed the same check (1.6 eV off, no better than no change), and oxynitrides, the interface's own dipole and the other properties are unchecked.", "properties": {"barrier for holes": {"bar": "missed, with an error in a change of 0.63 eV, where 0.5 was allowed and predicting no change gives 1.03", "least_change_taken_as_resolved": "0.65 eV"}}, "failed": {"barrier for electrons": "an error in a change of 1.63 eV, against a bar of 0.50 and 1.60 for predicting no change"}}, "known_limit": "Against 12 measured cases on GaN and SiC, ten of this method's conduction edges were within about 0.8 eV, as often high as low. MgO's was about 3 eV too low, and that of an oxide of Al and Ti 1.5 eV too high. So a change in the barrier for electrons between insulators was no better than predicting none.", "caveats": ["By our own rule, a cell is partly crystallised if its cations' strongest Bragg peak is over half a perfect crystal's. Glassy ones have 0.15 to 0.4 of it, and some lie between.", "The hybrid's gaps of these glasses can miss those of real films by about 2 eV either way. Silica's is 9.9 eV against a measured 8.9 (Afanas'ev and Stesmans, 2000), and MgO's barriers on GaN are 2.3 eV for holes and 0.1 for electrons, against a measured 1.2 and 2.8 (Supardan and colleagues, 2019)."], "quench_ps": 13.8, "partly_crystallised": false, "density_g_cm3": 7.327, "optical_permittivity_zz": 4.079, "gap_ev": {"r2scan": 3.725, "hse06": 4.642, "dielectric_dependent_pbe0": 5.341, "dielectric_dependent_pbe0_with_vibrations": 5.213}, "cations": {"Al": {"anions_around": 4.412, "median_bond_angstrom": 1.819}, "Hf": {"anions_around": 6.28, "median_bond_angstrom": 2.121}}, "largest_force_left_ev_angstrom": 0.027, "structure_from_learned_potential": {"lattice_angstrom": [[11.108, 0.0, 0.0], [0.0, 11.108, 0.0], [0.0, 0.0, 11.108]], "sites_fractional": [["O", 0.1082, 0.8279, 0.7389], ["Al", 0.112, 0.8659, 0.0536], ["O", 0.5237, 0.2161, 0.1586], ["N", 0.3862, 0.3107, 0.3254], ["Al", 0.2187, 0.8415, 0.8538], ["O", 0.4411, 0.5221, 0.6545], ["Al", 0.8592, 0.8576, 0.9154], ["O", 0.1791, 0.1669, 0.1448], ["O", 0.9364, 0.6785, 0.1677], ["Hf", 0.361, 0.1484, 0.2427], ["O", 0.9662, 0.1601, 0.3265], ["Hf", 0.3589, 0.6462, 0.0415], ["O", 0.2225, 0.3143, 0.9609], ["Hf", 0.5269, 0.6813, 0.4369], ["O", 0.4048, 0.4825, 0.1346], ["O", 0.5265, 0.5142, 0.3626], ["O", 0.0017, 0.5886, 0.8224], ["Hf", 0.8557, 0.4606, 0.7745], ["Al", 0.4656, 0.8437, 0.6878], ["O", 0.3289, 0.6297, 0.4275], ["O", 0.365, 0.8746, 0.8109], ["Al", 0.6816, 0.7276, 0.7106], ["Al", 0.5411, 0.4469, 0.0622], ["O", 0.5825, 0.0494, 0.9678], ["Hf", 0.0669, 0.1009, 0.9605], ["O", 0.2152, 0.7434, 0.9785], ["N", 0.2015, 0.9747, 0.9498], ["O", 0.4197, 0.8141, 0.3509], ["Al", 0.0259, 0.9711, 0.7231], ["Hf", 0.5224, 0.0954, 0.5198], ["O", 0.1252, 0.5066, 0.0055], ["O", 0.1899, 0.596, 0.6819], ["Hf", 0.5234, 0.915, 0.2396], ["N", 0.6939, 0.9839, 0.1959], ["O", 0.4096, 0.9817, 0.6175], ["Hf", 0.3319, 0.4881, 0.31], ["O", 0.7274, 0.2147, 0.0003], ["Hf", 0.5743, 0.3306, 0.3023], ["N", 0.9097, 0.9161, 0.3178], ["Hf", 0.8008, 0.7906, 0.2331], ["O", 0.8359, 0.4795, 0.9687], ["Hf", 0.7968, 0.0672, 0.3262], ["Hf", 0.4084, 0.9879, 0.9566], ["N", 0.1152, 0.1085, 0.7376], ["O", 0.4759, 0.8038, 0.0447], ["O", 0.9606, 0.4489, 0.1544], ["N", 0.5131, 0.3607, 0.9273], ["Hf", 0.9885, 0.5539, 0.3083], ["Hf", 0.9781, 0.8114, 0.4571], ["O", 0.011, 0.9969, 0.0971], ["O", 0.7461, 0.2248, 0.2353], ["O", 0.7631, 0.3104, 0.7948], ["O", 0.1344, 0.906, 0.4211], ["Hf", 0.0892, 0.0307, 0.2779], ["Hf", 0.121, 0.3445, 0.1127], ["O", 0.4159, 0.7316, 0.5909], ["O", 0.622, 0.2576, 0.4602], ["N", 0.4797, 0.0532, 0.3504], ["O", 0.7475, 0.7912, 0.0178], ["O", 0.7052, 0.5805, 0.7863], ["N", 0.8553, 0.6733, 0.3799], ["O", 0.9799, 0.2531, 0.0349], ["Hf", 0.9686, 0.595, 0.0124], ["Al", 0.9713, 0.27, 0.4447], ["O", 0.113, 0.2733, 0.5221], ["O", 0.3001, 0.3496, 0.753], ["Al", 0.3178, 0.5913, 0.5832], ["Hf", 0.6099, 0.2072, 0.8496], ["Hf", 0.5327, 0.5109, 0.8088], ["N", 0.891, 0.2018, 0.5771], ["O", 0.7054, 0.0167, 0.4708], ["O", 0.6714, 0.665, 0.5571], ["O", 0.9361, 0.9946, 0.8604], ["O", 0.6624, 0.4251, 0.1598], ["O", 0.0982, 0.676, 0.3946], ["Al", 0.6474, 0.1209, 0.1052], ["Hf", 0.8184, 0.3383, 0.0955], ["Al", 0.6035, 0.7429, 0.9657], ["Hf", 0.2427, 0.7763, 0.3353], ["O", 0.3007, 0.4276, 0.5099], ["N", 0.3761, 0.2087, 0.5692], ["O", 0.9888, 0.7843, 0.9723], ["O", 0.9338, 0.4126, 0.3928], ["N", 0.808, 0.4561, 0.6009], ["O", 0.5538, 0.3447, 0.7022], ["O", 0.0322, 0.3635, 0.7609], ["O", 0.3956, 0.0017, 0.1334], ["O", 0.3441, 0.5505, 0.8855], ["O", 0.5556, 0.5926, 0.994], ["Al", 0.3641, 0.295, 0.8935], ["Al", 0.0547, 0.6791, 0.7035], ["Al", 0.2633, 0.2681, 0.4573], ["Hf", 0.3038, 0.1049, 0.7006], ["N", 0.6496, 0.1193, 0.6884], ["O", 0.9365, 0.9343, 0.597], ["O", 0.2221, 0.1304, 0.3655], ["O", 0.1612, 0.434, 0.2692], ["N", 0.4026, 0.1418, 0.85], ["O", 0.9392, 0.6838, 0.5994], ["Al", 0.407, 0.3638, 0.6267], ["Al", 0.8152, 0.5982, 0.5235], ["O", 0.1765, 0.8774, 0.1982], ["O", 0.7924, 0.8292, 0.7735], ["Al", 0.0355, 0.2347, 0.6609], ["Hf", 0.1757, 0.4659, 0.8294], ["Hf", 0.7321, 0.2888, 0.6083], ["Hf", 0.7565, 0.9831, 0.6408], ["O", 0.6309, 0.7633, 0.2993], ["O", 0.6173, 0.8687, 0.6365], ["O", 0.553, 0.7426, 0.8107], ["O", 0.2759, 0.6519, 0.203]]}, "structure_after_r2scan": {"lattice_angstrom": [[10.881, -0.189, -0.056], [-0.189, 11.048, 0.018], [-0.056, 0.018, 11.315]], "sites_fractional": [["O", 0.1077, 0.8274, 0.7426], ["Al", 0.1102, 0.8724, 0.0561], ["O", 0.5228, 0.225, 0.154], ["N", 0.3925, 0.3098, 0.3278], ["Al", 0.2159, 0.8383, 0.8594], ["O", 0.4417, 0.5227, 0.6558], ["Al", 0.8568, 0.8616, 0.9171], ["O", 0.1869, 0.1703, 0.1425], ["O", 0.9401, 0.6784, 0.17], ["Hf", 0.3617, 0.1506, 0.2392], ["O", 0.9652, 0.1584, 0.3274], ["Hf", 0.3518, 0.6388, 0.0414], ["O", 0.2098, 0.2962, 0.9507], ["Hf", 0.5289, 0.6848, 0.4371], ["O", 0.3924, 0.4714, 0.1305], ["O", 0.5331, 0.5176, 0.3605], ["O", 0.0105, 0.59, 0.8253], ["Hf", 0.8567, 0.4633, 0.7781], ["Al", 0.4598, 0.8424, 0.687], ["O", 0.3311, 0.6272, 0.4249], ["O", 0.3642, 0.8729, 0.811], ["Al", 0.6811, 0.7301, 0.714], ["Al", 0.5348, 0.4389, 0.0634], ["O", 0.5857, 0.0522, 0.9669], ["Hf", 0.0789, 0.1114, 0.9592], ["O", 0.2083, 0.7391, 0.9818], ["N", 0.2028, 0.974, 0.951], ["O", 0.4214, 0.8203, 0.3592], ["Al", 0.0239, 0.9685, 0.7287], ["Hf", 0.5188, 0.0938, 0.5149], ["O", 0.1379, 0.5026, 0.0044], ["O", 0.1887, 0.5912, 0.6762], ["Hf", 0.5219, 0.9161, 0.2374], ["N", 0.6934, 0.9881, 0.1927], ["O", 0.4039, 0.9774, 0.6124], ["Hf", 0.3359, 0.4858, 0.3104], ["O", 0.7269, 0.2248, 0.001], ["Hf", 0.5809, 0.3338, 0.3035], ["N", 0.9072, 0.9167, 0.3195], ["Hf", 0.8023, 0.7863, 0.233], ["O", 0.8431, 0.4842, 0.9704], ["Hf", 0.7911, 0.0677, 0.3276], ["Hf", 0.4096, 0.986, 0.9563], ["N", 0.116, 0.11, 0.7385], ["O", 0.4694, 0.8016, 0.0416], ["O", 0.97, 0.455, 0.1539], ["N", 0.5092, 0.3592, 0.9256], ["Hf", 0.9846, 0.5529, 0.3117], ["Hf", 0.9788, 0.8147, 0.4591], ["O", 0.0151, 0.0029, 0.0965], ["O", 0.7454, 0.2281, 0.2361], ["O", 0.7688, 0.3078, 0.7941], ["O", 0.137, 0.9059, 0.4184], ["Hf", 0.0849, 0.0293, 0.2753], ["Hf", 0.1267, 0.3468, 0.1141], ["O", 0.4126, 0.7306, 0.5889], ["O", 0.6251, 0.2593, 0.4601], ["N", 0.4829, 0.0566, 0.3448], ["O", 0.7436, 0.7953, 0.017], ["O", 0.7075, 0.5815, 0.7876], ["N", 0.8516, 0.6697, 0.3797], ["O", 0.9803, 0.2531, 0.0447], ["Hf", 0.9816, 0.5994, 0.0148], ["Al", 0.9685, 0.267, 0.4445], ["O", 0.1122, 0.2709, 0.5213], ["O", 0.2987, 0.3467, 0.7508], ["Al", 0.3181, 0.5874, 0.5791], ["Hf", 0.6102, 0.2085, 0.8477], ["Hf", 0.5288, 0.5134, 0.8114], ["N", 0.8859, 0.1954, 0.5754], ["O", 0.7013, 0.0104, 0.4715], ["O", 0.6723, 0.6708, 0.5608], ["O", 0.9379, 0.9997, 0.8636], ["O", 0.6635, 0.4315, 0.159], ["O", 0.0977, 0.6738, 0.3996], ["Al", 0.6467, 0.1268, 0.1038], ["Hf", 0.8203, 0.3442, 0.0992], ["Al", 0.5983, 0.7409, 0.9663], ["Hf", 0.2431, 0.7748, 0.3352], ["O", 0.3046, 0.4251, 0.5081], ["N", 0.3763, 0.2069, 0.5681], ["O", 0.9859, 0.7882, 0.9752], ["O", 0.9235, 0.4061, 0.3883], ["N", 0.8128, 0.4593, 0.6062], ["O", 0.5551, 0.3463, 0.7045], ["O", 0.0293, 0.3615, 0.7575], ["O", 0.3999, 0.0052, 0.1301], ["O", 0.3424, 0.5517, 0.8805], ["O", 0.5498, 0.5897, 0.9991], ["Al", 0.3587, 0.2873, 0.8887], ["Al", 0.058, 0.6773, 0.7019], ["Al", 0.2643, 0.2657, 0.4548], ["Hf", 0.3041, 0.1004, 0.6969], ["N", 0.6448, 0.1207, 0.686], ["O", 0.9401, 0.9359, 0.5971], ["O", 0.2211, 0.1316, 0.362], ["O", 0.1625, 0.4255, 0.2758], ["N", 0.4036, 0.1375, 0.8449], ["O", 0.9416, 0.687, 0.5987], ["Al", 0.4078, 0.3631, 0.6271], ["Al", 0.8139, 0.6005, 0.5269], ["O", 0.174, 0.875, 0.1997], ["O", 0.7975, 0.8319, 0.7741], ["Al", 0.0345, 0.2329, 0.6591], ["Hf", 0.1761, 0.4633, 0.8256], ["Hf", 0.7308, 0.291, 0.6089], ["Hf", 0.7584, 0.9911, 0.6396], ["O", 0.629, 0.764, 0.2973], ["O", 0.6153, 0.871, 0.6457], ["O", 0.5499, 0.7342, 0.8126], ["O", 0.2796, 0.6516, 0.2051]]}, "run_times": ["r²SCAN and HSE06 on the channel's crystal in our DFT code (8 atoms): 8 s on 16 vCPUs (Intel Xeon).", "melt, quench and vibrations of the glass with PET-MAD, 6 runs (111 atoms): 2,793 to 2,860 s each on 4 vCPUs (AMD EPYC).", "r²SCAN relaxation of the glass in our DFT code, 6 runs (111 atoms): 184 to 657 s each on 16 vCPUs (Intel Xeon).", "levels of the glass in our DFT code, once with HSE06 and twice with dielectric-dependent PBE0, 6 runs (111 atoms): 548 to 743 s each on 16 vCPUs (Intel Xeon).", "melt and quench of the insulator on the channel with PET-MAD, 10 runs (284 atoms): 650 to 2,319 s each on 16 vCPUs (AMD EPYC, Intel Xeon).", "r²SCAN relaxation of the stack in our DFT code, 10 runs (380 atoms): 240 to 732 s each on 16 vCPUs (Intel Xeon)."]}